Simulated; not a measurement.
{"formula": "CeMgInBr6", "space_group": "P-31c", "property": "effective masses", "method": {"name": "r²SCAN+U without spin–orbit coupling or phonons, as the bare bands' conductivity masses, averaged over each edge's carriers at 300 K", "program": "The DFT code and BoltzTraP2 26.3.1"}, "notes": ["A carrier's mass is the harmonic mean over directions.", "The distance to the next band is the least at one k-point, among the states within 0.1 eV of the edge.", "A density-of-states mass is that of one band with both spins which would hold as many carriers.", "Spin–orbit coupling on its heavy atoms can change the masses markedly.", "The moments are held in their order, which a real crystal may have lost at 300 K. Another order, even of nearly the same energy, can halve or double a heavy mass.", "Values are capped at 50 mₑ. A heavier mass is only rough, and the interpolation's noise can make it far too light.", "These masses can depend strongly on the U, and with the same U two codes differed by a quarter in one of our tests. Real carriers in such a crystal may hop as small polarons, which are left out.", "The remaining notes are on the crystal's structure and ground state.", "In our tests on UO₂, CeO₂ and CeF₃, the gap in r²SCAN+U was about 1 to 3 eV too narrow (against the measured gaps in Chen and Kaltsoyannis, J. Phys. Chem. C 126, 11426, 2022; Lukens et al., Chemical Science, 2023; and Itoh et al., Journal of Luminescence, 2009).", "r²SCAN+U can choose the wrong magnetic order, or give one to a crystal that really has none."], "caution": "Some of these results are doubtful; see the notes after them.", "structure": {"cell": {"a": 7.287, "c": 14.1}, "sites": [["Ce", "2c", "1/3", "2/3", 0.25], ["Mg", "2d", "2/3", "1/3", 0.25], ["In", "2b", 0, 0, 0], ["Br", "12i", 0.024, 0.3787, 0.6371]], "relaxed_in": "r²SCAN+U (U = 1 eV on Ce)", "starting_structure": "a calculated one from the Alexandria database"}, "values": {"electron_mass_mₑ": "over 50", "electron_masses_by_direction_mₑ": {"in the ab plane": "over 50", "along c": "over 50"}, "electron_density_of_states_mass_mₑ": 30, "effective_density_of_conduction_states_at_300_K_per_cm3": 4.2e+21, "conduction_bottom_at": "M", "distance_to_the_next_conduction_band_of_its_spin_eV": 0.0, "distance_to_the_conduction_bottom_of_the_other_spin_eV": 0.85, "hole_mass_mₑ": "over 50", "hole_masses_by_direction_mₑ": {"in the ab plane": "over 50", "along c": "over 50"}, "hole_density_of_states_mass_mₑ": 13, "effective_density_of_valence_states_at_300_K_per_cm3": 1.2e+21, "valence_top_at": "Γ", "distance_to_the_next_valence_band_of_its_spin_eV": 0.0, "distance_to_the_valence_top_of_the_other_spin_eV": 0.15}, "ground_state": {"method": "r²SCAN+U", "program": "dft", "energy_above_hull_meV_per_atom": 42, "magnetic_order": "ferromagnetic", "kind_of_order_is_decided_in_this_method": false}, "notes_on_the_results": {"notes": ["Electrons, whose edge lies at M: 180 mₑ in the ab plane and 580 along c, with a harmonic mean of 240. Their density-of-states mass, that of one band with both spins which would hold as many carriers as all their valleys do, is 30.2 mₑ. At the edge's own wavevector, the next band of its spin lies 0.01 eV higher. Among the states within 0.1 eV of the edge, that vertical distance falls to zero. The other spin's edge lies about 0.85 eV higher.", "Holes, whose edge lies at Γ: 630 mₑ in the ab plane and 270 along c, with a harmonic mean of 440. Their density-of-states mass, that of one band with both spins which would hold as many carriers as all their valleys do, is 12.9 mₑ. At the edge's own wavevector, the next band of its spin lies 0.03 eV lower. Among the states within 0.1 eV of the edge, that vertical distance falls to zero. The other spin's edge lies about 0.15 eV lower.", "The gap of these bands, 2.11 eV, is well under HSE06's, 3.84, so their edges may be other states than the real ones, or have other shapes.", "The conduction band may be cerium's 4f, which r²SCAN misplaces.", "A check of the slopes at some points suggests that the interpolation makes the electrons about 12% too heavy.", "The remaining notes are on the crystal's structure and ground state.", "The magnetic order is undecided, since the lowest states are too close to rank with confidence. The spins lie 7.3 Å or more apart and hardly couple, so they would be paramagnetic at all but the lowest temperatures."], "on_the_method": {"known_error": "We have no test on magnets or on bands as narrow as its electrons' and holes', whose masses depend strongly on the functional and the U, and whose real carriers often hop as small polarons."}}, "run_times": {"this_property": ["r²SCAN+U single point with band energies, 5 runs (18 atoms, 75 k-points, spin-polarised): from 32 s (bands at 15 k-points) to 3.6 min (bands at 320 k-points) on 16 vCPUs, summing to 7.7 min.", "BoltzTraP2, band interpolation and Boltzmann transport (18 atoms, 12 bands, 52 irreducible k-points): 5 s on 4 vCPUs (AMD EPYC).", "Together these used 2.1 vCPU-hours."]}}